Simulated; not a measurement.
{"formula": "Zr4RhGe", "space_group": "I422", "property": "plasma frequency and Fermi velocity", "method": {"name": "r²SCAN", "program": "The DFT code and BoltzTraP2 26.3.1", "known_error": "In our tests on 28 metals, its plasma frequencies missed the measured ones by 13% in the median and were mostly too high, most of all in the magnets Fe and FeSn, at 1.7 and 2.6 times the measured."}, "notes": ["BoltzTraP2 interpolated the bands from 2844 irreducible k-points. The sums over the Fermi surface are at 300 K, without spin–orbit coupling. The plasma frequency is Drude's, unscreened. All electrons are taken to have one mean free path λ, which isn't calculated. Correlations that make electrons heavier are left out."], "values": {"plasma_frequency_eV": 2.74, "rms_fermi_velocity_1e5_m_per_s": 2.73, "resistivity_times_mean_free_path_1e-16_ohm_m2": 20.1, "lowest_plasma_frequency_eV": 1.8, "highest_plasma_frequency_eV": 4.02, "resistivity_times_mean_free_path_along_best_axis_1e-16_ohm_m2": 10.6, "resistivity_times_mean_free_path_along_worst_axis_1e-16_ohm_m2": 36.4}, "structure": {"cell": {"a": 6.6, "c": 5.459}, "sites": [["Zr", "8j", 0.3403, 0.8403, 0.25], ["Rh", "2a", 0, 0, 0], ["Ge", "2b", 0, 0, 0.5]], "relaxed_in": "r²SCAN", "starting_structure": "a calculated one from the Alexandria database"}, "ground_state": {"method": "r²SCAN", "program": "dft", "energy_above_hull_meV_per_atom": 36, "magnetic_order": "none"}, "notes_on_the_results": {"notes": ["The plasma frequency is 1.80 eV in the ab plane and 4.02 along c, with a root mean square of 2.74. On their own k-mesh, these sums have 0.76 states per eV and atom at the Fermi level.", "The resistivity times λ is 36.4 × 10⁻¹⁶ Ω m² in the ab plane and 10.6 along c, with a harmonic mean of 20.1."]}, "run_times": {"this_property": ["r²SCAN single point with band energies, 2 runs (6 atoms, 360 k-points): 11 s (bands at 75 k-points) and 15 s (bands at 163 k-points) on 4 vCPUs (AMD EPYC).", "r²SCAN single point with band energies, 8 runs (6 atoms, 360 k-points): from 9 s (bands at 320 k-points) to 48 s (bands at 1,422 k-points) on 16 vCPUs, summing to 2.3 min.", "BoltzTraP2, band interpolation and Boltzmann transport, 5 runs (6 atoms, 5 bands): from 4 s (75 irreducible k-points) to 68 s (2,844 irreducible k-points) on 4 vCPUs (Intel Xeon), summing to 90 s.", "Together these used 45 vCPU-minutes."]}}